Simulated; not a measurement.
{"formula": "La3Ag2Ga", "space_group": "P4/mmm", "property": "plasma frequency and Fermi velocity", "method": {"name": "r²SCAN", "program": "The DFT code and BoltzTraP2 26.3.1", "known_error": "In our tests on 28 metals, its plasma frequencies missed the measured ones by 13% in the median and were mostly too high, most of all in the magnets Fe and FeSn, at 1.7 and 2.6 times the measured."}, "notes": ["BoltzTraP2 interpolated the bands from 315 irreducible k-points. The sums over the Fermi surface are at 300 K, without spin–orbit coupling. The plasma frequency is Drude's, unscreened. All electrons are taken to have one mean free path λ, which isn't calculated. Correlations that make electrons heavier are left out.", "These are the figures of the magnetic order that is given, and can change much with that order."], "caution": "The crystal's structure or ground state is in some doubt; see the notes after the results.", "structure": {"cell": {"a": 3.793, "c": 11.445}, "sites": [["La", "1a", 0, 0, 0], ["La", "2g", 0, 0, 0.3391], ["Ag", "2h", 0.5, 0.5, 0.1659], ["Ga", "1d", 0.5, 0.5, 0.5]], "relaxed_in": "r²SCAN", "starting_structure": "a calculated one from the Alexandria database"}, "values": {"plasma_frequency_eV": 3.57, "rms_fermi_velocity_1e5_m_per_s": 4.07, "resistivity_times_mean_free_path_1e-16_ohm_m2": 17.4, "lowest_plasma_frequency_eV": 3.22, "highest_plasma_frequency_eV": 3.74, "resistivity_times_mean_free_path_along_best_axis_1e-16_ohm_m2": 17.0, "resistivity_times_mean_free_path_along_worst_axis_1e-16_ohm_m2": 18.4, "spin_polarisation_of_current_percent": -12}, "ground_state": {"method": "r²SCAN", "program": "dft", "energy_above_hull_meV_per_atom": 20, "magnetic_order": "ferromagnetic", "kind_of_order_is_decided_in_this_method": false}, "notes_on_the_results": {"notes": ["The plasma frequency is 3.74 eV in the ab plane and 3.22 along c, with a root mean square of 3.57.", "The resistivity times λ is 17.0 × 10⁻¹⁶ Ω m² in the ab plane and 18.4 along c, with a harmonic mean of 17.4.", "The mean plasma frequency is 2.37 eV for the majority spin and 2.68 eV for the minority spin, which add in squares. In these sums the two spins have 0.50 and 0.31 states per eV and atom, with root-mean-square velocities of 3.43 and 4.95 × 10⁵ m/s. With one relaxation time, the current's spin polarisation is 12%, in favour of the minority spin.", "The remaining notes are on the crystal's structure and ground state.", "The magnetic order is undecided, since the lowest states are too close to rank with confidence. DFT often gives a metal weak moments that the real one lacks, so this one's may not be real."]}, "run_times": {"this_property": ["r²SCAN single point with band energies (6 atoms, 486 k-points, bands at 56 k-points, spin-polarised): 33 s on 4 vCPUs (AMD EPYC).", "r²SCAN single point with band energies, 4 runs (6 atoms, 486 k-points, spin-polarised): from 20 s (bands at 315 k-points) to 41 s (bands at 320 k-points) on 16 vCPUs (AMD EPYC), summing to 1.8 min.", "BoltzTraP2, band interpolation and Boltzmann transport, 3 runs (6 atoms, 12 bands): from 7 s (56 irreducible k-points) to 8 s (315 irreducible k-points) on 4 vCPUs (AMD EPYC), summing to 23 s.", "Together these used 33 vCPU-minutes."]}}